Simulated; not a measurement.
{"formula": "Ag2P3", "space_group": "C2/m", "property": "point defect", "of": {"defect": "O on P's site", "site": ["P", "4i", 0.32, 0, 0.0256]}, "method": {"name": "r²SCAN supercell at one k-point, searched from several starting structures in PBEsol, corrected for its size, and set against HSE06's band edges", "program": "VASP 6.6.1, with our DFT code for the band edges and the permittivity, and pydefect 0.10.1 for the correction", "known_error": "Twenty donors' levels were 0.15 eV from measured ones on average, but the seven deeper than 0.1 eV were 0.4 off and the worst 1.4; formation energies were 0.5 eV off for Schottky and Frenkel pairs, nearly all in halides, and a like calculation of neutral oxygen vacancies was 0.8 eV off."}, "notes": ["Charges from +1 to −1 were calculated, in a supercell of 50 atoms whose images lie 9.8 Å apart. There, at one mean-value k-point, away from Γ, VASP relaxed twelve defect structures with PBEsol, and then, with r²SCAN, the best at each charge that the defect held. A relaxation stops, often at its first step in the second functional, once it is predicted to gain under 4 meV more in the first or 8 meV in the second, and that gain is counted. One that runs out of steps may have up to 50 meV left. The size correction (after Kumagai and Oba) uses a static permittivity of 13.4 to 17.9 by axis. Of two sites it is on the one that is lowest at a charge of +1, by 0.13 eV in PBEsol. Its other charges were started only there, and on another site its levels may differ.", "O₂ is taken as no richer than at 1000 K and 1 bar, and all else is at 0 K.", "Only the nearest neighbours are listed, so longer bonds may be left out."], "caution": "Some of these results are doubtful; see the notes after them.", "values": {"host_band_gap_eV": 1.02, "stable_charges": null, "transition_levels": [{"charges": "+1/0", "above_valence_band_eV": null, "below_conduction_band_eV": null}, {"charges": "0/-1", "above_valence_band_eV": null, "below_conduction_band_eV": null}], "formation_energy_with_fermi_level_at_valence_band_top_eV": {"+1": 1.94, "0": null, "-1": 3.09}, "formation_energy_with_fermi_level_in_mid_gap_eV": null, "growth_for_these_energies": {"favours_the_defect": "most", "chemical_potentials_from_elements_at_0_K_eV": {"O": -2.94, "P": -0.08}, "in_equilibrium_with": ["the phases into which the crystal would decompose, in its place", "elemental Ag", "solid Ag₃P₁₁ from the Materials Project", "solid P₂O₅ from the Materials Project"]}, "unpaired_electrons": {"+1": 0, "0": 1, "-1": 0}}, "structure": {"cell": {"a": 5.984, "b": 14.839, "c": 4.681, "beta": 109.64}, "sites": [["Ag", "4e", 0.25, 0.25, 0], ["Ag", "4h", 0, 0.1007, 0.5], ["P", "4i", 0.32, 0, 0.0256], ["P", "8j", 0.1698, 0.3814, 0.6846]], "relaxed_in": "r²SCAN", "starting_structure": "a calculated one, made by putting other elements into a structure from the Materials Project or the Crystallography Open Database and relaxing it with the learned potential PET-OMat"}, "ground_state": {"method": "r²SCAN", "program": "our DFT code", "energy_above_hull_meV_per_atom": 14, "magnetic_order": "none"}, "notes_on_the_results": {"notes": ["Aligned by the mean electrostatic potential, HSE06's valence-band top lies 0.35 eV below r²SCAN's, and its conduction-band bottom 0.06 eV above r²SCAN's, whose gap is 0.61 eV with the supercell's settings. Unless it is said below, a deep level stays put while those edges move, so its depth changes by that edge's shift.", "At a charge of +1, it has 2 P at 1.69 Å, where P had 3 P at 2.21 to 2.25 Å (of which 1 P is now 3.16 Å away), and lies 0.6 Å off the site, and one P atom has moved 0.7 Å away from the defect's site. At a charge of −1, it has 2 P at 1.65 to 1.69 Å, where P had 3 P at 2.21 to 2.25 Å (of which 1 P is now 3.00 Å away), and lies 0.8 Å off the site.", "These energies put the crystal 14 meV per atom above its competing phases of other formulas, which is within the functional's error, so it is taken as level with them, which narrows the chemical potentials' range or fixes them.", "The following capture's numbers are only for information, and aren't settled, since the energy of one of its two charges isn't. At a charge of −1 the defect can capture a hole from the valence-band top, which frees 0.57 eV. Its luminescence isn't settled, since with the atoms held the charge of 0 came out below its relaxed state, so these numbers are only for information. The relaxation is −0.05 eV within the cell, and −0.03 eV with the correction for its size, which would put the emission's peak at 0.59 eV. This capture is at the level (0/−1), 0.57 eV above the valence-band top and 0.45 eV below the conduction-band bottom. That isn't among the levels above, since the state at a charge of 0 misses being stable by 0.01 eV where it comes nearest. In that state, with one unpaired electron and 54% of the atoms' spin on one P, it has 2 P at 1.68 Å, where P had 3 P at 2.21 to 2.25 Å (of which 1 P is now 2.89 Å away), and lies 0.6 Å off the site.", "At a charge of 0 the search missed a lower structure, that of the next charge, so its energy and levels aren't settled. That charge may be the lowest in mid-gap, so the energy there isn't settled.", "These numbers aren't settled, and are only for information. The charges that came out stable are +1 and −1. With the Fermi level at the valence-band top, the formation energy came out at 2.52 eV at a charge of 0. Counted from the valence-band top, the runs put the level (+1/−1) at 0.57 eV. In mid-gap the formation energy came out at 2.45 eV.", "The remaining notes are on the crystal's structure and ground state.", "At its size, the gap in r²SCAN is typically 20 to 40% too narrow, by our tests, and can be under half the real one."]}, "run_times": {"this_property": ["Our DFT code, r²SCAN single point (10 atoms, 48 k-points): 8 s on 4 vCPUs (Intel Xeon Platinum 8488C).", "Our DFT code, HSE06 single point with band energies (10 atoms, 81 k-points, bands at 8 k-points): 2.7 min on 16 vCPUs (Intel Xeon).", "Our DFT code, r²SCAN single point with band energies (10 atoms, 108 k-points, bands at 4 k-points): 3 s on one H100 GPU.", "Our DFT code, r²SCAN DFPT Γ-point phonons, permittivity and Born charges with their ground state (10 atoms, 135 k-points, further k-points of its own for the field's response): 67 s on 16 vCPUs (AMD EPYC).", "pydefect, finite-size charge corrections, 12 runs: 2 to 3 s each on 4 vCPUs (AMD EPYC), summing to 31 s.", "Its runs, timed or not, include those on the perfect crystal, and any on an element, but not those behind its hull of competing phases."]}}